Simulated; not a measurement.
{"formula": "CuAlTeO6", "space_group": "P4_2nm", "property": "surface energy and band edges", "of": {"face": "(1 0 0)", "termination": "3 O, with CuAlTe at 0.88 Å beneath it as cut", "pattern": "1 of 2 that end so"}, "method": {"name": "r²SCAN on a slab, with HSE06 for the band edges that are marked so", "program": "dft", "known_error": "Magnets with a gap are untested, and on ten faces of other crystals ionisation energies were on average 0.8 eV too low in r²SCAN and 0.4 eV off in HSE06, and up to 1.7 and 1.1 too low."}, "notes": ["The slab was started in the crystal's magnetic order, and no other was tried at the face.", "The band edges are the crystal's own, and leave out the face's states in the gap.", "The moments are sizes, for each element's outermost atoms, however deep those lie. Each is within a sphere whose radius is about 0.4 of its atom's shortest bond, so a change in that bond at the face changes the value by that alone.", "The cut breaks 5.0 Al–O (1.91 Å), 5.0 Cu–O (1.97 Å) and 5.0 Te–O (1.93 Å) bonds per nm², for the two new faces together.", "The slab's atoms weren't shaken in DFT, so any distortion that orders the orbitals at the face may have been missed. In our tests with a U on six faces whose ions have a choice of orbitals, shaking lowered two surface energies, by 12 and 23%.", "The slab is bare and stoichiometric. A learned potential (PET-OMat) chose its cut and starting positions, from which r²SCAN relaxed it, with its middle held. A reconstruction may have been missed.", "The values leave out spin–orbit coupling.", "The remaining notes are on the crystal's structure and ground state.", "r²SCAN can choose the wrong magnetic order, or give one to a crystal that really has none."], "caution": "The crystal's structure or ground state is in some doubt; see the notes after the results.", "values": {"surface_energy_J_per_m2": 1.36, "ionisation_energy_eV": 8.14, "electron_affinity_eV": 7.21, "ionisation_energy_hse06_eV": 9.04, "electron_affinity_hse06_eV": 6.84, "gap_at_face_eV": 0.5, "filled_surface_states_above_valence_top_eV": 0.24, "empty_surface_states_below_conduction_bottom_eV": 0.19, "tensile_surface_stress_averaged_over_directions_N_per_m": 2.4, "outer_atoms_move_out_from_slab_middle_A": {"O": 0.14}, "moment_within_spheres_of_topmost_atoms_μB": {"Cu": 0.21}, "their_moment_within_spheres_in_the_crystal_μB": {"Cu": 1.05}}, "structure": {"cell": {"a": 4.494, "c": 8.86}, "sites": [["Cu", "2a", 0, 0, 0], ["Al", "2a", 0, 0, 0.33], ["Te", "2a", 0, 0, 0.6658], ["O", "4c", 0.1901, 0.1901, 0.4972], ["O", "4c", 0.1957, 0.1957, 0.1713], ["O", "4c", 0.1988, 0.1988, 0.8285]], "relaxed_in": "r²SCAN", "starting_structure": "a calculated one from the Alexandria database", "slab": {"atoms": 108, "thickness_A": 27.0, "surface_cell": {"a": 4.49, "b": 8.86, "gamma": 90.0}}}, "ground_state": {"method": "r²SCAN", "program": "dft", "energy_above_hull_meV_per_atom": 21, "magnetic_order": "antiferromagnetic"}, "notes_on_the_results": {"notes": ["Another cut of this face gives 1.36 J/m².", "The remaining notes are on the crystal's structure and ground state.", "Without a U, the gap in r²SCAN of a compound with moments on an open d shell can be several times too narrow."]}, "run_times": {"this_property": ["The learned potential PET-OMat, first guess at the structure, which DFT may not use (36 atoms): 10 s on 4 vCPUs (AMD EPYC).", "The learned potential PET-OMat, screening and relaxations of candidate slabs, 5 runs: from 10 s (at most 96 atoms) to 7.0 min (at most 200 atoms, 8 faces) on 16 vCPUs, summing to 14 min.", "r²SCAN relaxation in a fixed cell, 8 runs (spin-polarised, cell with vacuum): from 2.0 min (72 atoms, 15 k-points, 6 steps) to 9.7 min (216 atoms, 6 k-points, 6 steps) on 16 vCPUs (AMD EPYC), summing to 36 min.", "r²SCAN single point, 16 runs (spin-polarised): from 49 s (36 atoms, 132 k-points) to 9.4 min (216 atoms, 12 k-points, cell with vacuum) on 16 vCPUs, summing to 50 min.", "r²SCAN single point with band energies, 6 runs (spin-polarised): from 11 s (36 atoms, 24 k-points, bands at 1 k-point) to 19 min (216 atoms, 12 k-points, bands at 17 k-points, cell with vacuum) on 16 vCPUs, summing to 47 min.", "HSE06 single point with band energies (36 atoms, 24 k-points, bands at 5 k-points, spin-polarised): 90 s on 16 vCPUs (AMD EPYC).", "HSE06 single point, 4 runs (spin-polarised, cell with vacuum): from 7.4 min (108 atoms, 4 k-points) to 18 min (144 atoms, 4 k-points) on 16 vCPUs (AMD EPYC), summing to 44 min.", "Together these used 51 vCPU-hours.", "These runs were for 4 cuts of its faces together."]}}